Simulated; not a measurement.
{"formula": "Tm6UO12", "space_group": "R-3", "property": "point defect", "of": {"defect": "N on O's site", "site": ["O", "18f", 0.0331, 0.1976, 0.8851]}, "method": {"name": "r²SCAN supercell at one k-point, searched from several starting structures in PBEsol, relaxed in VASP, given its energies by single points in our DFT code, corrected for its size, and set against HSE06's band edges", "program": "VASP 6.6.1 for the supercells' structures, with our DFT code for their energies, our DFT code for the band edges and the permittivity, and pydefect 0.10.1 for the correction", "known_error": "Twenty-four acceptors' levels were 0.26 eV from measured ones on average, and mostly too deep; formation energies were 0.5 eV off for Schottky and Frenkel pairs, nearly all in halides, and a like calculation of neutral oxygen vacancies was 0.8 eV off. All those tests but the oxygen vacancies' had VASP's energies for the supercells, and not our DFT code's. The cells weren't relaxed again in our DFT code, which would usually change the energies only slightly. A capture's relaxation and emission peak are more sensitive to that."}, "notes": ["The remaining notes are on the crystal's structure and ground state.", "Tm is calculated as trivalent, with its 4f electrons held in the core, so their moment and levels are left out. Its PAW file is pslibrary's, regenerated with an added f projector that was set by agreement with VASP.", "Tm's empty 4f level may really lie below the conduction band, and narrow the gap.", "Where empty 5f levels set the gap, that in r²SCAN can be far narrower than a hybrid functional's, and we haven't tested it against measurement.", "The ground state's values with spin–orbit coupling are our DFT code's without it, plus the changes that VASP finds in r²SCAN, since our DFT code can't add it with our PAW files that hold 4f electrons in the core."], "caution": "Some of these results are doubtful; see the notes after them.", "structure": {"cell": {"a": 9.787, "c": 9.18}, "sites": [["Tm", "18f", 0.0356, 0.2499, 0.6403], ["U", "3a", 0, 0, 0], ["O", "18f", 0.029, 0.2187, 0.3964], ["O", "18f", 0.0331, 0.1976, 0.8851]], "relaxed_in": "r²SCAN", "starting_structure": "a calculated one from the Open Quantum Materials Database"}, "values": {"host_band_gap_eV": 3.72, "stable_charges": null, "transition_levels": [{"charges": "+3/+2", "above_valence_band_eV": null, "below_conduction_band_eV": null}, {"charges": "+2/0", "above_valence_band_eV": null, "below_conduction_band_eV": null}, {"charges": "0/-1", "above_valence_band_eV": null, "below_conduction_band_eV": null}], "formation_energy_with_fermi_level_at_valence_band_top_eV": {"+3": null, "+2": 0.43, "+1": null, "0": 3.26, "-1": 4.86}, "formation_energy_with_fermi_level_in_mid_gap_eV": 3.0, "growth_for_these_energies": {"favours_the_defect": "most", "chemical_potentials_from_elements_at_0_K_eV": {"N": -1.03, "O": -3.18}, "in_equilibrium_with": ["N₂ gas at 1000 K and 1 bar", "solid Tm₂O₃ from the Materials Project", "solid TmUO₄ (structure by analogy)"]}, "unpaired_electrons": {"+3": null, "+2": 1, "0": 1, "-1": 0}, "capture_of_a_carrier": {"charge_before": 0, "captures": "electron", "zero_phonon_line_eV": 2.12, "relaxation_energy_eV": 0.8, "mean_phonon_energy_meV": 65, "huang_rhys_factor": 12.3, "classical_barrier_to_nonradiative_capture_eV": 0.55, "emission_peak_if_radiative_eV": 1.32, "emission_width_at_300_K_eV": 0.58}}, "ground_state": {"method": "r²SCAN", "program": "our DFT code", "energy_above_hull_meV_per_atom": 0, "magnetic_order_without_4f_moments": "none"}, "notes_on_the_results": {"notes": ["Those differ slightly, which adds to the error of any difference between the runs, and can by itself fail a check.", "Charges from +3 to −1 were calculated, in a supercell of 76 atoms whose images lie 9.8 Å apart. There, at one mean-value k-point, away from Γ, VASP relaxed 18 defect structures with PBEsol, and then, with r²SCAN, the best at each charge that the defect held. A relaxation stops, often at its first step in the second functional, once it is predicted to gain under 4 meV more in the first or 8 meV in the second, and that gain is counted. One that runs out of steps may have up to 50 meV left. The size correction (after Kumagai and Oba) uses a static permittivity of 13.9 to 15.1 by axis. Of two sites it is on the one that is lowest at a charge of −1, by 1.12 eV in PBEsol. Its other charges were started only there, and on another site its levels may differ.", "Aligned by the mean electrostatic potential, HSE06's valence-band top lies 0.73 eV below r²SCAN's, and its conduction-band bottom 0.88 eV above r²SCAN's, whose gap is 2.11 eV with the supercell's settings. These values leave out spin–orbit coupling, which narrows the ground state's gap by 0.18 eV. The 4f electrons of Tm are held in the core, so any band edge, level or trapping that they would bring is left out. Unless it is said below, a deep level stays put while those edges move, so its depth changes by that edge's shift.", "The formation energies and levels are from single points in our DFT code with r²SCAN, at the same k-point, on the structures that VASP relaxed: the perfect cell's and the defect's at charges of +3, +2, +1, 0 and −1, and also as the trapped hole distorts it. The elements' energies are our DFT code's too, as the chemical potentials are. The structures, the spins, the orbitals that decide which states count and the relaxation that follows a capture are VASP's. So are r²SCAN's own gap and band edges above, and the energy by which the perfect crystal traps a carrier, which therefore compares only roughly with the energies here. Our DFT code holds the 4f electrons of Tm in the core too, with an f projector that was set by agreement with VASP.", "A charge between +2 and 0 may be stable too.", "At a charge of −1, it has 1 U at 1.98 Å and 2 Tm at 2.33 Å, where O had 1 U at 2.08 Å and 2 Tm at 2.30 Å. At a charge of 0, with one unpaired electron and 74% of the atoms' spin on one N and one U, it has 1 U at 2.03 Å and 2 Tm at 2.41 Å, where O had 1 U at 2.08 Å and 2 Tm at 2.30 Å. At a charge of +2, with one unpaired electron and 58% of the atoms' spin on one N, it has 1 O at 1.37 Å and 1 Tm at 2.38 Å, where O had 1 U at 2.08 Å and 2 Tm at 2.30 Å (of which 1 Tm is now 2.68 Å away and 1 U is now 2.47 Å away), and lies 0.7 Å off the site, and one O atom has moved 0.8 Å towards the defect's site. At a charge of +3, it has 2 O at 1.45 to 1.48 Å and 1 Tm at 2.44 Å, where O had 1 U at 2.08 Å and 2 Tm at 2.30 Å (of which 1 Tm is now 2.71 Å away and 1 U is now 2.94 Å away), and lies 1.2 Å off the site.", "At a charge of 0 the defect can capture an electron from the conduction-band bottom, which frees 2.12 eV. The atoms then move, by 2.1 amu^½ Å in mass-weighted distance, and give 0.80 eV to phonons, so the emission peaks at 1.32 eV. Of that relaxation, 0.31 eV is the correction for the cell's size, mostly for the ions' polarisation beyond it. The motion and its forces are only those within the cell. By the forces that set off that motion, the phonons' mean energy is 65 meV, and so the Huang–Rhys factor is 12. That makes the band 0.54 eV wide at half its height in the cold, and 0.58 eV at 300 K. The two states' parabolas cross 0.55 eV up, which is the classical barrier to capture without light. Any error in HSE06's gap passes into these energies. Stiff modes rule the phonons' mean energy, so the Huang–Rhys factor is a lower bound. The electron is taken from its band's edge, though by this method it first traps itself in this crystal, by 0.74 eV, which would lower the zero-phonon line by as much. In our tests in GaN, this method's emission peaks were 0.15 to 0.9 eV too low.", "Much of the conduction-band bottom lies on U, whose 5f levels r²SCAN misplaces, so the defect's levels are less sure than usual.", "N₂ and O₂ are taken as no richer than at 1000 K and 1 bar, and all else is at 0 K. With the Fermi level near enough to the valence-band top its energy is below zero, so it would form until it had pushed the Fermi level back.", "Only the nearest neighbours are listed, so longer bonds may be left out. HSE06 often makes so wide a gap too narrow, by a few tenths of an eV or, in the widest, by over 2 eV, so levels may lie further from one edge or both than is given, and one just inside the true gap may be missed. The edges' error also passes into the formation energies of charged states, and of those with a shallow or localised carrier.", "With two or more holes, this defect may have a lower structure than the search found, since the atoms around it can then bond or move in more ways than were tried. So the values that this is likeliest to change aren't given, and the others are for the structures that were found."]}, "run_times": {"this_property": ["Our DFT code, r²SCAN single point (19 atoms, 54 k-points): 11 s on 4 vCPUs (AMD EPYC).", "Our DFT code, HSE06 single point with band energies (19 atoms, 54 k-points, bands at 1 k-point): 93 s on 16 vCPUs (AMD EPYC).", "Our DFT code, r²SCAN single point with band energies (19 atoms, 100 k-points, bands at 4 k-points): 16 s on 4 vCPUs (AMD EPYC).", "Our DFT code, r²SCAN DFPT Γ-point phonons, permittivity and Born charges with their ground state (19 atoms, 81 k-points, 200-point k-mesh for the field's response in a reduced basis): 10 min on 16 vCPUs (AMD EPYC).", "pydefect, finite-size charge corrections, 27 runs: 2 to 4 s each on 4 vCPUs, summing to 63 s.", "Our DFT code, r²SCAN single point, 7 runs (76 atoms, 1 k-point): from 16 s to 48 s (spin-polarised, charged cell) on 16 vCPUs (Intel Xeon), summing to 3.5 min.", "Our DFT code, r²SCAN single point with band energies (19 atoms, 100 k-points, bands at 14 k-points): 6 s on 16 vCPUs (Intel Xeon).", "Its runs, timed or not, include those on the perfect crystal, and any on an element, but not those behind its hull of competing phases."]}}